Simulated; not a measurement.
{"material": "Hf0.5Zr0.5O2 with Sc on 12.5% of the cation sites and Mo on 6.25% of the cation sites, stress-free", "series": ["Hf0.5Zr0.5O2 with 4 X on cation sites and 2 Mo on cation sites, in a cell of 32 formula units, stress-free: the element X changes", "Hf0.5Zr0.5O2 with 2n Sc on cation sites and n Mo on cation sites, in a cell of 32 formula units, stress-free: the number n changes", "Fluorite oxides with 4 Sc on cation sites and 2 Mo on cation sites, in a cell of 32 formula units, stress-free: the host changes"], "method": "Plane-wave PAW DFT in our DFT code, with static nuclei, in a neutral periodic cell of 32 formula units, Hf13Zr13Sc4Mo2O64. Structures were searched with the learned potential PET-MAD, which also proposed the steps, and relaxed on r²SCAN+rVV10's forces at the k-point (¼, ¼, ¼). Values in r²SCAN, PBEsol and LDA are each relaxed again in that functional, on its own lattice, and HSE06's are single points on the r²SCAN+rVV10 structures. Energies, gaps and charges are taken on four k-points that include Γ, after a search for lower electronic states, which also tries spin in the main method, and in the others if the gap is narrow. A gap is between the last filled and the first empty level there, a defect's included. The smooth cutoff is centred at 570 eV, or 510 eV in HSE06. The cell's edges are free and its angles held. The polar phase's long axis is a, its polar and spacer layers alternate along b, and its polar axis is c. Space groups are those of the pure oxides. The starting state was tested for a plateau by relaxing its atoms further, towards 0.001 eV/Å, and then its cell if they moved, and any fall of over 0.5 meV per formula unit was kept. The reversed states and any minimum on a route weren't tested so. The cations are in one fixed quasi-random arrangement. Coordinations are Hoppe's effective ones, with their weighted bond lengths. The dopants' and vacancies' sites aren't searched again in the reversed state, so it can differ in energy. Uniform reversal is a climbing elastic band on which the rows of anions along c are held in step, as is the ions' net shift along a and b. The atoms are otherwise free. A barrier is its top over the starting state. That top wasn't tested for a second unstable direction, so a lower way may lie beside it. The polarisation is half the charge that a reversal moves along c, by Berry phases. Those phases, and the images' and the reversed state's energies, are at (¼, ¼, ¼). The steepest slope is the field along c at which the band's own path would run downhill throughout. Nothing is relaxed in a field, so it only estimates the intrinsic coercive field. Real films switch by nuclei and moving walls, at lower fields. The free path holds no atoms, and its barrier depends on the cell's size. It was searched with PET-MAD, on which its way between the saddles rests. The other methods have only the saddle that is highest in the main one.", "known_errors": ["The checks against measurements give mean differences, for r²SCAN+rVV10 unless another method is named. Our marks were set beforehand. A value's is in brackets, and changes between compositions or stresses have to be within 50% of their size, with 80% going the right way.", "The polarisation by the tetragonal route, against spontaneous ones inferred from Y-doped HfO2 films: 12% off on 3 values (mark 20%). This met our marks.", "That polarisation, against √3 times the remanent one of (111) HfO2 films with Ce, Y or Zr: 2.1 times as large on 5 values (mark 20%); the changes are 46% off; 2 of 2 go the right way. This missed our marks. A remanent value counts only the part of a film that is polar and switches.", "The steepest slope of a uniform reversal's energy against its polarisation, on the route where it's least, against the coercive fields along c of (111) HfO2 films with Ce, Y or Zr: 7.7 times as large on 5 values (mark 50%). This missed our marks. Films switch by nuclei and moving walls.", "Barriers have no measured values. Other dopants weren't checked, nor the effects of vacancies or strain.", "VASP's r²SCAN+rVV10 differs by 4% on 22 barriers (of 74 meV per formula unit on average).", "In undoped crystals, on 24 barriers (of 106 meV per formula unit on average), the differences from the RPA are 5% for r²SCAN+rVV10, 7% for r²SCAN, 5% for PBEsol, 9% for LDA and 12% for HSE06.", "The free path is searched twice, the second time harder, and the lower sound one is kept. ", "Our DFT code warns that the Berry phases' mesh is coarse, but 2×2×4 k-points changed 15 polarisations by 0.3% at most.", "Another quasi-random arrangement of the dopants changed 48 uniform barriers by 11% on average, and 37 meV per formula unit at most."], "doubts": ["Some of these results are doubtful; see the notes after them."], "starting_state": {"r²SCAN+rVV10": {"a_b_c_A": [5.254, 5.024, 5.053], "volume_per_cation_site_A3": 33.34, "by_element": {"Sc": {"coordination": 6.4, "bond_A": 2.149, "bader_charge_e": 2.13}, "Hf": {"coordination": 6.7, "bond_A": 2.127, "bader_charge_e": 2.73}, "Zr": {"coordination": 6.6, "bond_A": 2.137, "bader_charge_e": 2.69}, "Mo": {"coordination": 5.2, "bond_A": 1.91, "bader_charge_e": 2.84}, "O": {"coordination": 3.2, "bond_A": 2.109, "bader_charge_e": -1.32}}, "mean_anion_shifts_from_fluorite_A": {"tetragonal_along_a": 0.366, "polar_along_c": 0.266, "antipolar_along_c": 0.272}}, "gap_eV": {"r²SCAN+rVV10": 2.06, "HSE06": 3.03}}, "uniform_reversal": {"by the tetragonal structure": {"motion": "The threefold oxygens go back through their fluorite sites, and the same layers end polar.", "barrier_meV_per_formula_unit": {"r²SCAN+rVV10": 35.3, "r²SCAN": 31.5, "PBEsol": 35.7, "LDA": 37.7, "HSE06": 26.2}, "polarisation_uC_per_cm2": {"r²SCAN": 46.5, "PBEsol": 50.4, "LDA": 54.0}, "steepest_slope_as_a_field_there_and_back_MV_per_cm": {"r²SCAN+rVV10": [10.5, 8.5], "r²SCAN": [9.4, 8.0], "PBEsol": [10.8, 8.6], "LDA": [11.2, 9.5]}, "reversed_state's_energy_meV_per_formula_unit": {"r²SCAN+rVV10": 4.0, "r²SCAN": 4.3, "PBEsol": 3.6, "LDA": 2.4}, "r²SCAN+rVV10": {"tetragonal_minimum": "yes", "anions'_mean_travel_against_the_cations_A": 0.534, "effective_charge_of_an_anion_over_that_travel_e": -1.94, "images": {"charge_switched_uC_per_cm2": [0.0, 7.9, 15.7, 26.0, 32.3, 42.0, 52.1, 60.2, 67.9, 72.9, 83.2, 91.9, 99.6], "energy_meV_per_formula_unit": [0.0, 7.4, 23.8, 35.3, 32.4, 20.7, 12.5, 20.2, 30.6, 33.4, 25.3, 10.6, 4.0], "largest_force_left_eV_per_A": 0.06}}, "top": {"r²SCAN+rVV10": {"a_b_c_A": [5.249, 5.059, 5.064], "volume_per_cation_site_A3": 33.63, "by_element": {"Sc": {"coordination": 6.1, "bond_A": 2.14, "bader_charge_e": 2.14}, "Hf": {"coordination": 6.2, "bond_A": 2.113, "bader_charge_e": 2.73}, "Zr": {"coordination": 6.4, "bond_A": 2.136, "bader_charge_e": 2.69}, "Mo": {"coordination": 4.3, "bond_A": 1.83, "bader_charge_e": 2.84}, "O": {"coordination": 3.0, "bond_A": 2.09, "bader_charge_e": -1.32}}, "mean_anion_shifts_from_fluorite_A": {"tetragonal_along_a": 0.325, "polar_along_c": 0.121, "antipolar_along_c": 0.112}}, "gap_eV": {"r²SCAN+rVV10": 2.29, "HSE06": 3.28}}}, "with the layers changing roles": {"motion": "The spacer layers turn polar as the polar ones turn into spacers. Halfway is the Pbcn structure, or the tetragonal one where the antipolar shift vanishes.", "barrier_meV_per_formula_unit": {"r²SCAN+rVV10": 62.9, "r²SCAN": 36.5, "PBEsol": 62.1, "HSE06": 20.3}, "HSE06_along_the_band": {"about": "The r²SCAN+rVV10 top is image 8, where the start is 0. HSE06 was run on each inner image whose r²SCAN+rVV10 energy over the start is positive and exceeds 80% of HSE06's at that top, and its highest counts as its top. Its own path wasn't relaxed.", "energy_by_image_meV_per_formula_unit": {"2": 13.2, "3": 19.0, "4": 12.4, "5": -0.8, "6": -12.8, "7": -1.7, "8": 15.5, "9": 20.3, "10": 11.5}}, "another_way": "In r²SCAN+rVV10 this band keeps an antipolar shift halfway, as the Pbcn structure does. A second band to the same state, begun by the tetragonal structure, has a barrier of 39.2 meV per formula unit. So this route's other values aren't for the lowest way to that state.", "polarisation_uC_per_cm2": {"r²SCAN+rVV10": 48.3, "r²SCAN": 45.2, "PBEsol": 48.9, "LDA": 54.3}, "steepest_slope_as_a_field_there_and_back_MV_per_cm": {"r²SCAN+rVV10": [10.9, 12.8], "r²SCAN": [10.2, 11.5], "PBEsol": [10.4, 12.2]}, "reversed_state's_energy_meV_per_formula_unit": {"r²SCAN+rVV10": 0.4, "r²SCAN": -1.8, "PBEsol": 0.6, "LDA": 0.7}, "no_field": "In LDA the band takes another way, or is too irregular for one.", "antipolar_shift_near_halfway_A": {"r²SCAN+rVV10": 0.38, "r²SCAN": 0.39, "PBEsol": 0.39, "LDA": 0.01}, "r²SCAN+rVV10": {"anions'_mean_travel_against_the_cations_A": 0.517, "effective_charge_of_an_anion_over_that_travel_e": -1.95, "images": {"charge_switched_uC_per_cm2": [0.0, 9.9, 20.3, 30.5, 40.3, 45.5, 48.9, 53.5, 59.8, 68.1, 77.4, 87.3, 96.6], "energy_meV_per_formula_unit": [0.0, 11.1, 34.1, 53.1, 60.9, 58.1, 54.6, 58.0, 63.0, 56.5, 35.4, 10.9, 0.4], "largest_force_left_eV_per_A": 0.06}}, "top": {"r²SCAN+rVV10": {"a_b_c_A": [5.542, 4.993, 5.127], "volume_per_cation_site_A3": 35.46, "by_element": {"Sc": {"coordination": 5.7, "bond_A": 2.099, "bader_charge_e": 2.14}, "Hf": {"coordination": 5.7, "bond_A": 2.078, "bader_charge_e": 2.73}, "Zr": {"coordination": 5.7, "bond_A": 2.096, "bader_charge_e": 2.7}, "Mo": {"coordination": 4.9, "bond_A": 1.869, "bader_charge_e": 2.88}, "O": {"coordination": 2.8, "bond_A": 2.063, "bader_charge_e": -1.32}}, "mean_anion_shifts_from_fluorite_A": {"tetragonal_along_a": 0.497, "polar_along_c": -0.058, "antipolar_along_c": 0.316}}, "gap_eV": {"r²SCAN+rVV10": 2.43, "HSE06": 3.4}}}, "across the cation planes": {"motion": "The threefold oxygens go on through a plane of cations, by the Pbcm structure. That moves charge the opposite way to the other two routes.", "barrier_meV_per_formula_unit": {"r²SCAN+rVV10": 158.1, "r²SCAN": 172.4, "PBEsol": 158.3, "LDA": 152.6, "HSE06": 192.5}, "polarisation_uC_per_cm2": {"r²SCAN+rVV10": 71.6, "r²SCAN": 73.8, "PBEsol": 71.4, "LDA": 70.3}, "steepest_slope_as_a_field_there_and_back_MV_per_cm": {"r²SCAN+rVV10": [16.4, 16.2], "r²SCAN": [17.5, 17.2], "PBEsol": [17.1, 16.6], "LDA": [17.3, 16.5]}, "reversed_state's_energy_meV_per_formula_unit": {"r²SCAN+rVV10": 0.8, "r²SCAN": 1.4, "PBEsol": 0.8, "LDA": -0.3}, "r²SCAN+rVV10": {"anions'_mean_travel_against_the_cations_A": 0.729, "effective_charge_of_an_anion_over_that_travel_e": -2.04, "images": {"charge_switched_uC_per_cm2": [0.0, 8.9, 20.5, 35.3, 52.6, 70.9, 91.2, 108.9, 123.4, 134.6, 143.2], "energy_meV_per_formula_unit": [0.0, 9.3, 41.1, 91.5, 139.5, 158.0, 137.5, 87.1, 39.2, 9.6, 0.8], "largest_force_left_eV_per_A": 0.08}}, "top": {"r²SCAN+rVV10": {"a_b_c_A": [5.258, 4.962, 4.971], "volume_per_cation_site_A3": 32.43, "by_element": {"Sc": {"coordination": 5.9, "bond_A": 2.118, "bader_charge_e": 2.12}, "Hf": {"coordination": 6.3, "bond_A": 2.12, "bader_charge_e": 2.72}, "Zr": {"coordination": 6.3, "bond_A": 2.132, "bader_charge_e": 2.67}, "Mo": {"coordination": 5.3, "bond_A": 1.911, "bader_charge_e": 2.83}, "O": {"coordination": 3.0, "bond_A": 2.092, "bader_charge_e": -1.31}}, "mean_anion_shifts_from_fluorite_A": {"tetragonal_along_a": 0.371, "polar_along_c": 0.616, "antipolar_along_c": 0.618}}, "gap_eV": {"r²SCAN+rVV10": 1.54, "HSE06": 2.47}}}}, "easiest_uniform_route": {"r²SCAN+rVV10": "by the tetragonal structure", "PBEsol": "by the tetragonal structure", "HSE06": "with the layers changing roles", "note": "r²SCAN+rVV10 counts the second band with the layers changing roles. The other methods have only the first bands."}, "lowest_free_path_found": {"search": "PET-MAD relaxed 14 paths, towards 3 reversed states. The one that was kept, by its r²SCAN+rVV10 top, began as the route by the tetragonal structure, taken as a moving front. It has 2 high summits in PET-MAD, of which r²SCAN+rVV10 refined 2. No path began from the second, lower band with the layers changing roles, which might have led to a lower one.", "barrier_meV_per_formula_unit": {"r²SCAN+rVV10": 26.4, "r²SCAN": 23.2, "PBEsol": 25.0, "LDA": 27.5, "HSE06": 18.0}, "r²SCAN+rVV10": {"barrier_eV_per_cell": 0.84, "barrier_over_the_lowest_uniform_one": 0.75, "rows_of_oxygen_at_the_top": {"under a fifth of the way": 0, "on their way": 5, "over four fifths of the way": 3}}, "top": {"r²SCAN+rVV10": {"a_b_c_A": [5.236, 5.063, 5.063], "volume_per_cation_site_A3": 33.56, "by_element": {"Sc": {"coordination": 6.1, "bond_A": 2.133, "bader_charge_e": 2.13}, "Hf": {"coordination": 6.4, "bond_A": 2.121, "bader_charge_e": 2.73}, "Zr": {"coordination": 6.3, "bond_A": 2.133, "bader_charge_e": 2.69}, "Mo": {"coordination": 4.8, "bond_A": 1.862, "bader_charge_e": 2.85}, "O": {"coordination": 3.0, "bond_A": 2.096, "bader_charge_e": -1.32}}, "mean_anion_shifts_from_fluorite_A": {"tetragonal_along_a": 0.326, "polar_along_c": -0.116, "antipolar_along_c": -0.118}}, "gap_eV": {"r²SCAN+rVV10": 2.38, "HSE06": 3.36}}}, "changes": {"from": "Hf0.5Zr0.5O2, stress-free", "the barrier to uniform reversal by the tetragonal structure, in meV per formula unit": {"r²SCAN+rVV10": -26.9, "r²SCAN": -29.6, "PBEsol": -23.5, "LDA": -19.2, "HSE06": -33.2, "methods_agree_on_the_sign": "yes"}, "the barrier to uniform reversal with the layers changing roles, in meV per formula unit": {"r²SCAN+rVV10": -35.4, "r²SCAN": -33.6, "PBEsol": -35.2, "HSE06": -34.0, "methods_agree_on_the_sign": "yes among these, but there is no value in LDA"}, "the barrier to uniform reversal across the cation planes, in meV per formula unit": {"r²SCAN+rVV10": 9.9, "r²SCAN": 10.6, "PBEsol": 5.9, "LDA": 4.3, "HSE06": 11.0, "methods_agree_on_the_sign": "yes"}, "the barrier on the lowest free path found, in meV per formula unit": {"methods_agree_on_the_sign": "yes", "note": "The two paths lead to different reversed states, by different routes, which the methods can rank differently."}, "the polarisation that reverses by the tetragonal structure, in μC/cm²": {"r²SCAN+rVV10": -4.0, "r²SCAN": -5.5, "PBEsol": -4.1, "LDA": -2.7, "methods_agree_on_the_sign": "yes"}, "the polarisation that reverses across the cation planes, in μC/cm²": {"r²SCAN+rVV10": 4.3, "r²SCAN": 5.3, "PBEsol": 4.4, "LDA": 3.6, "methods_agree_on_the_sign": "yes"}}, "r²SCAN+rVV10_structure_at_the_top_by_the_tetragonal_structure": {"cell_A": [[10.499, 0.0, 0.0], [0.0, 10.119, 0.0], [0.0, 0.0, 10.129]], "fractional_positions": {"Sc": "0.0122 0.0034 0.0042; 0.5225 0.5011 0.5140; 0.4859 0.7388 0.7505; 0.7469 0.5057 0.2664", "Hf": "0.0031 0.9997 0.5140; 0.9967 0.2454 0.7578; 0.9970 0.5092 0.5179; 0.9895 0.7519 0.2635; 0.2540 0.2359 0.5146; 0.2583 0.7380 0.5075; 0.4909 0.2505 0.7606; 0.5126 0.5174 0.0017; 0.5033 0.7453 0.2563; 0.7381 0.0063 0.7545; 0.7655 0.2423 0.0035; 0.7630 0.2554 0.5142; 0.7601 0.7462 0.0098", "Zr": "0.9816 0.2450 0.2553; 0.0043 0.5064 0.0070; 0.9953 0.7534 0.7682; 0.2292 0.0012 0.2624; 0.2469 0.0006 0.7621; 0.2524 0.2492 0.0023; 0.2461 0.5050 0.7513; 0.2682 0.7540 0.0067; 0.5127 0.0026 0.0066; 0.4980 0.9882 0.5168; 0.7442 0.0035 0.2539; 0.7411 0.5080 0.7625; 0.7518 0.7494 0.5105", "Mo": "0.2281 0.5033 0.2617; 0.5021 0.2504 0.2682", "O": "0.1486 0.1432 0.1420; 0.0950 0.1339 0.3920; 0.1462 0.1286 0.6392; 0.1124 0.1398 0.8865; 0.0762 0.3991 0.1630; 0.1752 0.3881 0.3922; 0.0942 0.3813 0.6412; 0.1629 0.3923 0.9006; 0.1577 0.6320 0.1520; 0.0997 0.6263 0.3903; 0.1409 0.6338 0.6399; 0.1099 0.6388 0.8969; 0.0875 0.8851 0.1542; 0.1545 0.8793 0.4054; 0.0880 0.8904 0.6575; 0.1627 0.8879 0.9022; 0.4035 0.1562 0.1537; 0.3416 0.0922 0.4036; 0.3953 0.1170 0.6441; 0.3576 0.1124 0.8995; 0.3157 0.3966 0.1583; 0.4189 0.3344 0.3994; 0.3388 0.3552 0.6560; 0.4163 0.3582 0.9160; 0.4060 0.6386 0.1229; 0.3404 0.5956 0.3657; 0.3873 0.6117 0.6205; 0.3599 0.6119 0.8814; 0.3441 0.8862 0.1510; 0.4123 0.8346 0.4114; 0.3373 0.8632 0.6474; 0.4144 0.8594 0.9044; 0.6468 0.1352 0.1272; 0.5877 0.1284 0.3664; 0.6452 0.1278 0.6183; 0.6076 0.1376 0.8759; 0.5629 0.3824 0.1695; 0.6594 0.3800 0.4049; 0.5947 0.3845 0.6648; 0.6669 0.3984 0.9225; 0.6487 0.6250 0.1333; 0.6034 0.6342 0.3860; 0.6436 0.6281 0.6340; 0.6098 0.6435 0.8836; 0.5887 0.8916 0.1601; 0.6570 0.8958 0.4108; 0.5879 0.8866 0.6646; 0.6696 0.9037 0.9196; 0.8944 0.1110 0.1293; 0.8424 0.1264 0.3804; 0.8979 0.1250 0.6289; 0.8589 0.1189 0.8726; 0.8272 0.3542 0.1593; 0.9176 0.3633 0.4108; 0.8450 0.3688 0.6584; 0.9178 0.3573 0.9081; 0.9037 0.6196 0.1389; 0.8538 0.6206 0.3939; 0.8931 0.6225 0.6445; 0.8576 0.6138 0.8915; 0.8324 0.8516 0.1646; 0.9055 0.8697 0.4025; 0.8408 0.8700 0.6524; 0.9113 0.8579 0.9118"}}, "notes_on_the_results": {"doubts": ["In LDA the band with the layers changing roles settled on another way than in r²SCAN+rVV10, so its top (37.8 meV per formula unit) isn't counted as this route's barrier.", "On the free path HSE06 has only a point at the r²SCAN+rVV10 top, and is much lower there. Its own top may lie elsewhere on that path and be higher."]}, "run_times": ["tighter r²SCAN+rVV10 relaxations of the phases in our DFT code, 15 runs (96 atoms): 59 to 116 s each on 8 vCPUs (AMD EPYC 9755).", "one route's r²SCAN+rVV10 relaxations and elastic bands in our DFT code, with starts and steps from PET-MAD, 4 runs (96 atoms): 967 to 1,482 s each on 8 vCPUs (AMD EPYC 9755).", "a search for paths with PET-MAD, and its r²SCAN+rVV10 saddles in our DFT code, 2 runs (96 atoms): 877 to 1,332 s each on 16 vCPUs (Intel Xeon 6975P-C).", "r²SCAN+rVV10 single points in our DFT code, with a search for lower electronic states and Bader charges (96 atoms): 2,171 s on 8 vCPUs (AMD EPYC 9755).", "the phases, bands and saddle relaxed again in r²SCAN, in our DFT code, with steps from PET-MAD (96 atoms): 2,788 s on 8 vCPUs (AMD EPYC 9755).", "tighter r²SCAN relaxations of the phases in our DFT code (96 atoms): 338 s on 8 vCPUs (AMD EPYC 9755).", "r²SCAN single points in our DFT code, with a search for lower electronic states (96 atoms): 904 s on 8 vCPUs (AMD EPYC 9755).", "the phases, bands and saddle relaxed again in PBEsol, in our DFT code, with steps from PET-MAD (96 atoms): 2,246 s on 8 vCPUs (AMD EPYC 9755).", "tighter PBEsol relaxations of the phases in our DFT code (96 atoms): 241 s on 8 vCPUs (AMD EPYC 9755).", "PBEsol single points in our DFT code, with a search for lower electronic states (96 atoms): 297 s on 8 vCPUs (AMD EPYC 9755).", "the phases, bands and saddle relaxed again in LDA, in our DFT code, with steps from PET-MAD (96 atoms): 3,826 s on 8 vCPUs (AMD EPYC 9755).", "tighter LDA relaxations of the phases in our DFT code (96 atoms): 219 s on 8 vCPUs (AMD EPYC 9755).", "LDA single points in our DFT code, with a search for lower electronic states (96 atoms): 171 s on 8 vCPUs (AMD EPYC 9755).", "HSE06 single points in our DFT code, with a search for lower electronic states, 2 runs (96 atoms): 77 to 88 s each on one H100.", "r²SCAN+rVV10 single points in our DFT code, with a search for lower electronic states and Berry phases (96 atoms): 2,699 s on 8 vCPUs (AMD EPYC 9755).", "r²SCAN single points in our DFT code, with a search for lower electronic states and Berry phases (96 atoms): 2,589 s on 8 vCPUs (AMD EPYC 9755).", "PBEsol single points in our DFT code, with a search for lower electronic states and Berry phases (96 atoms): 845 s on 8 vCPUs (AMD EPYC 9755).", "LDA single points in our DFT code, with a search for lower electronic states and Berry phases (96 atoms): 690 s on 8 vCPUs (AMD EPYC 9755).", "r²SCAN+rVV10 single points in our DFT code, with a search for lower electronic states, 3 runs (96 atoms): 201 to 290 s each on 8 vCPUs (AMD EPYC 9755)."]}